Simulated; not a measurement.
{"formula": "Ti5Ge2Sb", "space_group": "I4/mcm", "property": "Bader charges", "method": {"name": "r²SCAN, with Bader's analysis of the density", "program": "our DFT code", "known_error": "In our tests on over 100 crystals, our DFT code's and VASP's mean charges of an element differed by 0.01 e in the median, and by about 0.3 e at most, in perchlorates, where our DFT code's match a calculation with all the electrons."}, "notes": ["Sites are numbered by element in the order of the structure's list, and are given only where an element's atoms differ by 0.05 e or more.", "A Bader charge is not an oxidation state: in a salt it's usually smaller, and in an alloy it also counts how the atoms share the space.", "Our own script averages the atoms' charges, and gives any maximum of the density on a bond between two like atoms of a non-metal or metalloid to those atoms.", "Electrons between the atoms, as in an electride, count as an atom's unless the density has a maximum there.", "The values leave out spin–orbit coupling."], "values": {"mean_charges_e": {"Ti": 1.03, "Ge": -1.64, "Sb": -1.85}, "charges_of_unlike_sites_e": {"Ti1": 1.11, "Ti2": 1.0}, "mean_basin_volumes_Å3": {"Ti": 12.5, "Ge": 21.6, "Sb": 29.0}}, "structure": {"cell": {"a": 6.707, "c": 12.012}, "sites": [["Ti", "4c", 0, 0, 0], ["Ti", "16l", 0.1587, 0.6587, 0.1482], ["Ge", "8h", 0.3603, 0.8603, 0], ["Sb", "4a", 0, 0, 0.25]], "relaxed_in": "r²SCAN", "starting_structure": "a calculated one from the Alexandria database"}, "ground_state": {"method": "r²SCAN", "program": "our DFT code", "energy_above_hull_meV_per_atom": 26, "magnetic_order": "none"}, "run_times": {"this_property": ["Our DFT code, r²SCAN single point with Bader charges (16 atoms, 392 k-points): 57 s on 4 vCPUs (Intel Xeon)."]}}